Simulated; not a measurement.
{"formula": "HfZr2Ni4As4", "space_group": "Pm", "property": "Bader charges", "method": {"name": "r²SCAN, with Bader's analysis of the density", "program": "our DFT code", "known_error": "In our tests on over 100 crystals, our DFT code's and VASP's mean charges of an element differed by 0.01 e in the median, and by about 0.3 e at most, in perchlorates, where our DFT code's match a calculation with all the electrons."}, "notes": ["Sites are numbered by element in the order of the structure's list, and are given only where an element's atoms differ by 0.05 e or more.", "A Bader charge is not an oxidation state: in a salt it's usually smaller, and in an alloy it also counts how the atoms share the space.", "Our own script averages the atoms' charges, and gives any maximum of the density on a bond between two like atoms of a non-metal or metalloid to those atoms.", "Electrons between the atoms, as in an electride, count as an atom's unless the density has a maximum there.", "The values leave out spin–orbit coupling."], "structure": {"cell": {"a": 6.433, "b": 3.808, "c": 7.194, "beta": 90.11}, "sites": [["Hf", "1a", 0, 0, 0], ["Zr", "1b", 0.0476, 0.5, 0.6223], ["Zr", "1b", 0.5397, 0.5, 0.4856], ["Ni", "1a", 0.3704, 0, 0.7516], ["Ni", "1a", 0.8843, 0, 0.3668], ["Ni", "1b", 0.1393, 0.5, 0.246], ["Ni", "1b", 0.6655, 0.5, 0.8675], ["As", "1a", 0.2591, 0, 0.4105], ["As", "1a", 0.75, 0, 0.6883], ["As", "1b", 0.2966, 0.5, 0.9399], ["As", "1b", 0.7613, 0.5, 0.1826]], "relaxed_in": "r²SCAN", "starting_structure": "a calculated one from the Open Quantum Materials Database"}, "values": {"mean_charges_e": {"Hf": 1.69, "Zr": 1.58, "Ni": -0.21, "As": -1.0}, "charges_of_unlike_sites_e": {"Ni1": -0.24, "Ni2": -0.25, "Ni3": -0.23, "Ni4": -0.12, "As1": -1.03, "As2": -1.23, "As3": -0.92, "As4": -0.83}, "mean_basin_volumes_Å3": {"Hf": 13.6, "Zr": 13.7, "Ni": 13.1, "As": 20.7}}, "ground_state": {"method": "r²SCAN", "program": "our DFT code", "energy_above_hull_meV_per_atom": 32, "magnetic_order": "none"}, "run_times": {"this_property": ["Our DFT code, r²SCAN single point with Bader charges (11 atoms, 500 k-points): 48 s on 16 vCPUs (AMD EPYC)."]}}